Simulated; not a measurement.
{"formula": "Ti2Pd2GaSb", "space_group": "I-42d", "property": "band gap", "method": {"name": "HSE06, without phonons or spin–orbit coupling, but for the values that name the coupling", "program": "dft", "known_error": "In our tests on nine compounds of Pd, Pt or Ir without moments, none an oxide, fluoride or chloride, HSE06 missed the measured gap by 0.3 eV on average, either way."}, "notes": ["The change that spin–orbit coupling makes to the gap is from HSE06 made self-consistent with it."], "values": {"band_gap_eV": 0.82, "gap_type": "direct", "valence_top_at": "Γ", "conduction_bottom_at": "Γ", "least_direct_gap_eV": 0.82, "band_gap_with_spin_orbit_eV": 0.8, "least_direct_gap_with_spin_orbit_eV": 0.8}, "structure": {"cell": {"a": 6.068, "c": 12.092}, "sites": [["Ti", "8c", 0, 0, 0.2438], ["Pd", "8d", 0.242, 0.25, 0.125], ["Ga", "4a", 0, 0, 0], ["Sb", "4b", 0, 0, 0.5]], "relaxed_in": "r²SCAN", "starting_structure": "a calculated one from the Open Quantum Materials Database"}, "ground_state": {"method": "r²SCAN", "program": "dft", "energy_above_hull_meV_per_atom": 8, "band_gap_eV": 0.63, "band_gap_with_spin_orbit_eV": 0.6, "magnetic_order": "none"}, "run_times": {"this_property": ["HSE06 single point with band energies (12 atoms, 75 k-points, bands at 5 k-points): 64 s on 16 vCPUs (Intel Xeon).", "HSE06 single point (12 atoms, 16 k-points): 13 s on 16 vCPUs (AMD EPYC).", "HSE06+SOC single point (12 atoms, 16 k-points): 94 s on 16 vCPUs (AMD EPYC).", "Together these used 46 vCPU-minutes."]}}